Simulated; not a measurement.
{"defect": "interstitial O", "place": "2.9 Å into the amorphous Al₂O₃ from interface 2, the N face, (000-1), of GaN under Al₂O₃", "stack": "Al₂O₃ on GaN(0001)", "series": ["interstitial O in a stack of Al₂O₃ on GaN(0001), by its depth at interface 2, the N face, (000-1), of GaN under Al₂O₃"], "model": "The clean cell has 285 atoms and is 11.5 × 11.5 Å in the plane. It repeats 13 Å of GaN and 11 Å of amorphous Al₂O₃, with no vacuum. The cell is a periodic stack of 13 Å of GaN(0001), at its own r²SCAN lattice in the plane, and 11 Å of amorphous Al₂O₃, of about 3.2 g/cm³. The channel's two faces have 14 Ga–O, 12 N–Al, 3 N–H and 1 Ga–H bonds. The film has just enough oxygen to close every shell. The learned potentials NEP89 and PET-MAD melted the film and cooled it over about 110 ps, with restraints that kept the faces' chosen bonds, the layers and a small dipole, and hindered its crystallising. It was chosen from several such quenches for a clean gap and a weak field in the channel, in r²SCAN. r²SCAN made and undid 24 defects in it, to let it settle, and relaxed its atoms and its period. A real interface has many local structures, and this is only one model. The disorder of so small a cell leaves a built-in field of about 0.9 V/nm in the film, in HSE06, which shifts its levels with depth. The Al₂O₃ has partly ordered, following the crystal, with its O in five planes, so it is no true glass, though its band edges are taken as the glass's.", "method": "Plane-wave PAW DFT in our DFT code, with waves that fade out about a cutoff of 510 eV and end at 561, the one k-point (¼, ¼, ¼) and 0.01 eV of Gaussian smearing. The meta-GGA r²SCAN and the screened hybrid HSE06 each relaxed all the atoms, at a fixed lattice. The learned potential PET-MAD, which knows no charge, relaxed 78 starts near this site and proposed 21 forms. Rough neutral single points, and then the relaxed states' orbitals, suggested which charges could be stable with the Fermi level between about -1.0 and 4.5 eV on HSE06's scale below. No charge past ±4 was tried, nor past ±2 in a cell that differs from the clean one only by an O atom or an added H. r²SCAN relaxed the likeliest forms, and some that were built by rule, with the charge 0, −1 or −2. In each charge that it held, it also relaxed any new form among the lowest two that another learned potential found from those forms and 32 or more distortions. That search had two rounds, whose starts and forms are counted together, repeats included. The second had more and other distortions, and handed up to twice as many forms to r²SCAN. HSE06 relaxed the lowest of them and further starts, with the charge 0, −1 or −2. Each charge's lowest state was then solved again, in every functional, with a free spin and a search for lower electronic states. A charge counts only if it stays at the defect. Its periodic images are removed by this study's own solution of Komsa and Pasquarello's model, with a Gaussian charge and a fitted dipole between layers of calculated permittivity, lined up at the far atoms. As a check, HSE06 relaxed each state again in a cell of twice the area, without that search. A layer's band edges are calculated apart, in the same functional on a k-mesh, and lined up by the potential at its inner atoms. They are the bulk material's, and lack a thin layer's confinement, though a monolayer's are those of the lone sheet. A crystal's have r²SCAN's shift from spin–orbit coupling, which nothing else has, and a glass's lie in the tails of its bands. No energy has vibrations or temperature.", "known_errors": "Against 10 measured levels of dangling bonds at Si and SiC under SiO₂, HSE06 was 0.58 eV off on average (28% of the gap). That failed our check, as it did no better between like cases than predicting no change. On Si its +1/0 levels were on average 0.31 eV too low (28%), and its 0/−1 levels 0.13 eV too high (12%). On SiC those of a C adatom over a second-layer C, which may not be the measured centre, were 2.01 eV too high (62%). On the hollow site, which was tried afterwards, its +1/0 level was 0.43 eV too low (13%), and its 0/−1 level 0.92 eV too high (28%). Against 46 measured levels of main-group defects in bulk crystals, placed in the middle of such stacks' channels, HSE06 gave a value for 43, and was 0.13 eV off on average (7% of the gap). That missed our marks, but beat predicting no change between like cases. Against 24 measured levels of transition metals placed likewise, HSE06 was 0.18 eV off on average (13% of the gap). That passed our check. Against 9 measured levels in insulators, which are less surely assigned, HSE06 gave a value for 7, and was 0.54 eV off on average (8% of the insulator's calculated gap), mostly too low. That missed our marks, but beat predicting no change between like cases. Against 36 measured valence offsets at insulators, HSE06 was 0.73 eV off on average (36% of their size), mostly too low. That missed our marks, but beat predicting no change between like cases. HSE06's isotropic hyperfine couplings were a median of 22% from 9 measured ones. That missed our marks, but beat predicting no change between like cases. This stack's HSE06 barrier for holes from GaN into amorphous Al₂O₃, at its (0001) face, is 0.65 eV (60%) under the median of 5 laboratories' measurements, which span 1.4 eV. This stack's HSE06 barrier for holes from GaN into amorphous Al₂O₃, at its (000-1) face, is 0.56 eV (28%) under one laboratory's measurement. This stack's HSE06 barrier for electrons from GaN into amorphous Al₂O₃, at its (0001) face, is 0.40 eV (18%) under one laboratory's measurement. A 4×4 k-mesh moved r²SCAN's formation energies of seven defects by up to 0.03 eV (about 1%) in a stack on Si that is 12 Å wide, and a Si vacancy's by 0.18 eV (about 5%) in one of 11 Å. The search for forms had one round unless the method says two, and it can miss a lower one, above all in a glass. After one round, a harder search put some charge over 0.1 eV lower in r²SCAN in 18 of 70 random defects, by 0.55 eV on average (19% of those formation energies) and up to 1.3. After two, a third round did so in 8 of 50 others, by 0.47 eV on average (23% of those formation energies) and up to 1.0. A state with fewer than two unpaired electrons had our DFT code's light search for lower electronic states, and its standard one lowered none of 180 such states. In 139 defects, VASP's r²SCAN levels on the same structures differed by 0.02 eV on average (0.8% of the first layer's HSE06 gap).", "notes": ["The defect may have further levels in its own layer's wider gap, since a charge whose orbital lies in the bands of GaN can't be kept on it here.", "In charge −1 it lies 5.0 Å into the amorphous Al₂O₃ from interface 2, the N face, (000-1), of GaN under Al₂O₃.", "In charge −2 it lies 4.9 Å into the amorphous Al₂O₃ from interface 2, the N face, (000-1), of GaN under Al₂O₃."], "conventions": "Edges, levels and orbitals count from each functional's own valence edge of GaN, where that layer comes nearest to the defect. A formation energy has the Fermi level there, and exchanges atoms with O₂ molecules. Atoms keep their numbers in the clean stack. The near atoms' places count from the defect's centre, with z across the layers. Each is at its periodic image nearest that, so a bond may cross the cell's edge. An IAO charge is an atom's charge in our DFT code's intrinsic atomic orbitals. A distortion includes any shift of whole layers against each other, which so small a cell can exaggerate.", "band_edges_eV": {"HSE06": {"GaN": {"valence": 0.0, "conduction": 3.21}, "amorphous Al₂O₃": {"valence": -1.14, "conduction": 4.3}}, "HISS": {"GaN": {"valence": 0.0, "conduction": 4.06}, "amorphous Al₂O₃": {"valence": -1.4, "conduction": 5.1}}, "TASK": {"GaN": {"valence": 0.0, "conduction": 3.11}, "amorphous Al₂O₃": {"valence": -0.96, "conduction": 5.15}}, "r²SCAN": {"GaN": {"valence": 0.0, "conduction": 2.36}, "amorphous Al₂O₃": {"valence": -0.87, "conduction": 3.5}}, "G₀W₀ from HSE06, in the bulk crystal, on HSE06's scale, with no like correction to the defect's levels": {"known_error": "G₀W₀'s edges aren't shown to be better than the hybrids'. It has no vertex terms or vibrations, its gap of Si is 1.41 eV, or 26% over the 1.12 measured at room temperature, and a start from r²SCAN made seven crystals' gaps 6 to 15% narrower.", "GaN": {"valence": -0.8, "conduction": 3.11}}}, "lowest held charges as the Fermi level rises through the gap of GaN": {"HSE06": ["0", "−2"], "HISS": ["0", "−2"], "TASK": ["0", "−1", "−2"], "r²SCAN": ["0", "−2"]}, "charge_transition_levels": [{"charges": "0/−1", "eV": {"HSE06": 1.27, "HISS": 1.65, "TASK": 0.0, "r²SCAN": 0.38}, "against GaN": {"in the gap": ["HSE06", "HISS", "TASK", "r²SCAN"]}, "in_HSE06": {"both_charges_can_be_the_lowest": false, "mass_weighted_distortion_angstrom_root_u": 15.9, "note": "The two charges differ in their bonds, so the distortion and any relaxation energy include that rebonding, which may have a barrier.", "from the edges of GaN, eV": {"over_valence": 1.27, "under_conduction": 1.94}, "from the edges of amorphous Al₂O₃, eV": {"over_valence": 2.41, "under_conduction": 3.03}, "eV in a cell of twice the area": 1.32}}, {"charges": "0/−2", "eV": {"HSE06": 1.02, "HISS": 1.38, "TASK": 0.09, "r²SCAN": 0.31}, "against GaN": {"in the gap": ["HSE06", "HISS", "TASK", "r²SCAN"]}, "in_HSE06": {"both_charges_can_be_the_lowest": true, "mass_weighted_distortion_angstrom_root_u": 16.1, "note": "The two charges differ in their bonds, so the distortion and any relaxation energy include that rebonding, which may have a barrier.", "from the edges of GaN, eV": {"over_valence": 1.02, "under_conduction": 2.19}, "from the edges of amorphous Al₂O₃, eV": {"over_valence": 2.15, "under_conduction": 3.29}, "eV in a cell of twice the area": 1.07}}, {"charges": "−1/−2", "eV": {"HSE06": 0.76, "HISS": 1.1, "TASK": 0.18, "r²SCAN": 0.25}, "against GaN": {"in the gap": ["HSE06", "HISS", "TASK", "r²SCAN"]}, "in_HSE06": {"both_charges_can_be_the_lowest": false, "mass_weighted_distortion_angstrom_root_u": 7.0, "note": "The two charges differ in their bonds, so the distortion and any relaxation energy include that rebonding, which may have a barrier.", "from the edges of GaN, eV": {"over_valence": 0.76, "under_conduction": 2.45}, "from the edges of amorphous Al₂O₃, eV": {"over_valence": 1.89, "under_conduction": 3.54}, "at the fixed atoms of charge −1": {"vertical_level_eV": 3.12, "relaxation_energy_eV": 2.36}, "eV in a cell of twice the area": 0.81}}], "U = E(q+1) + E(q−1) − 2E(q), in eV, by q": {"−1": {"HSE06": -0.51, "HISS": -0.55, "TASK": 0.18, "r²SCAN": -0.12}}, "charge_states": [{"charge": "0", "formation_energy_eV": {"HSE06": 1.0, "HISS": 0.89, "r²SCAN": 0.92}, "in_HSE06": {"net_spin_moment_mu_B": 0, "atoms": [{"atom": "O286", "bonds_angstrom": {"O237": 1.421, "Al240": 1.896, "Al208": 2.03}, "bond_angles_degrees": [97.7, 113.9, 114.0], "iao_charge": -0.41}, {"atom": "Al220", "bonds_angstrom": {"O254": 1.813, "O242": 1.828, "O269": 1.856, "N5": 1.904}, "bond_angles_degrees": [94.2, 95.2, 104.4, 112.1, 117.3, 133.0], "iao_charge": 1.28, "iao_charge_in_the_clean_stack": 1.26}, {"atom": "O282", "bonds_angstrom": {"Al273": 1.814, "Al195": 1.816, "Al240": 1.837}, "bond_angles_degrees": [97.8, 117.2, 129.9], "iao_charge": -0.9, "iao_charge_in_the_clean_stack": -0.88}, {"atom": "O237", "bonds_angstrom": {"O286": 1.421, "Al203": 1.922, "Al195": 2.01, "Al262": 2.167}, "bond_angles_degrees": [96.0, 97.7, 99.5, 113.7, 115.9, 134.0], "iao_charge": -0.43, "iao_charge_in_the_clean_stack": -0.88}, {"atom": "Al240", "bonds_angstrom": {"O193": 1.784, "O282": 1.837, "O170": 1.845, "O266": 1.863, "O286": 1.896}, "iao_charge": 1.31, "iao_charge_in_the_clean_stack": 1.33}], "new_bonds_angstrom": {"Al208–O286": 2.03, "O237–O286": 1.42, "Al240–O286": 1.9}, "broken_bonds_angstrom": {"Al220–O282": 2.41, "O237–Al240": 2.52}, "largest_move_of_a_host_atom_angstrom": {"within 5 Å": 0.28, "beyond": 0.13}, "included_correction_for_periodic_images_eV": 0.0, "near_atoms_angstrom": {"O286": [0.0, 0.0, 0.0], "O237": [0.4, -1.02, -0.91], "Al240": [1.07, 1.4, -0.7], "Al208": [0.39, -0.43, 1.94], "O282": [2.41, 0.36, -0.01], "O269": [0.97, 1.41, 1.78], "O266": [-0.55, 2.33, -0.68], "O187": [-1.27, -1.16, 1.86], "Al236": [-2.01, 1.64, -0.1], "Al195": [2.21, -1.44, -0.14], "O184": [-2.76, 0.1, 0.02], "O264": [1.56, -1.74, 1.55], "O170": [1.48, 0.85, -2.42], "O216": [-1.81, 1.67, 1.67], "Al262": [0.37, -0.4, -2.98], "Al203": [-0.18, -2.82, -1.23], "O185": [-1.27, 0.26, -2.83], "O193": [1.67, 3.07, -0.52], "Al220": [2.8, 1.71, 1.95], "Al273": [4.2, 0.43, -0.28], "O242": [4.27, 0.71, 1.54], "O254": [3.45, 3.25, 1.25], "N5": [2.76, 1.75, 3.85]}}, "change of HSE06's formation energy in a cell of twice the area, eV": -0.08, "higher_forms_without_the_electronic_search": {"HSE06": [{"eV_higher": 0.09, "net_spin_moment_mu_B": 0, "new_bonds_angstrom": {"Al178–O217": 2.1, "Al195–O286": 1.92, "O237–O286": 1.41, "Al240–O286": 1.94}, "broken_bonds_angstrom": {"Al195–O237": 2.87, "O237–Al240": 2.79}}], "r²SCAN": [{"eV_higher": 0.14, "net_spin_moment_mu_B": 0, "new_bonds_angstrom": {"Al178–O217": 2.09, "Al195–O286": 1.92, "Al208–O286": 2.28, "O237–O286": 1.44, "Al240–O286": 1.94}, "broken_bonds_angstrom": {"Al195–O237": 2.89, "O237–Al240": 2.8}}, {"eV_higher": 0.27, "net_spin_moment_mu_B": 0, "new_bonds_angstrom": {"O155–Al213": 2.2, "Al178–O217": 2.16, "Al208–O237": 2.25, "O237–O286": 1.44, "Al240–O286": 1.88, "Al262–O286": 2.12}, "broken_bonds_angstrom": {"Al189–O233": 2.56, "Al196–O234": 2.52, "O237–Al240": 2.75, "O237–Al262": 2.97}}, {"eV_higher": 0.37, "net_spin_moment_mu_B": 0, "new_bonds_angstrom": {"Al203–O286": 1.81, "O250–O286": 1.51}, "broken_bonds_angstrom": {"Al203–O250": 2.33}}, {"eV_higher": 0.47, "net_spin_moment_mu_B": 0, "new_bonds_angstrom": {"Al203–O286": 1.78, "O237–O286": 1.45}, "broken_bonds_angstrom": {"Al203–O237": 2.56}}, {"eV_higher": 1.46, "net_spin_moment_mu_B": 0, "new_bonds_angstrom": {"O184–O286": 1.56, "Al236–O286": 1.8, "Al241–O286": 2.02}}, {"eV_higher": 1.63, "net_spin_moment_mu_B": 0, "new_bonds_angstrom": {"O184–Al255": 2.2, "O184–Al257": 2.25, "O184–O286": 1.53, "Al236–O286": 1.8, "Al241–O286": 1.8}, "broken_bonds_angstrom": {"Al173–O263": 2.52, "Al183–O184": 4.05, "O184–Al236": 3.07}}, {"eV_higher": 1.97, "net_spin_moment_mu_B": 0, "new_bonds_angstrom": {"Al178–O217": 2.25, "O198–O250": 1.51, "Al203–O286": 1.84, "O215–Al222": 2.08, "Al241–O286": 1.83, "Al257–O286": 1.96}, "broken_bonds_angstrom": {"Al203–O250": 3.26, "O215–Al241": 2.91}}]}}, {"charge": "−1", "formation_energy_eV": {"HSE06": 2.28, "HISS": 2.54, "r²SCAN": 1.3}, "in_HSE06": {"net_spin_moment_mu_B": 1, "atoms": [{"atom": "O286", "bonds_angstrom": {"Al255": 1.904, "Al257": 2.021}, "bond_angles_degrees": [144.6], "iao_charge": -0.52}, {"atom": "Al173", "bonds_angstrom": {"O201": 1.781, "O221": 1.83, "O265": 1.84, "O172": 1.84}, "bond_angles_degrees": [98.9, 100.0, 103.8, 105.5, 118.9, 126.2], "iao_charge": 1.32, "iao_charge_in_the_clean_stack": 1.32}, {"atom": "O263", "bonds_angstrom": {"Al248": 1.745, "Al252": 1.768}, "bond_angles_degrees": [147.3], "iao_charge": -0.92, "iao_charge_in_the_clean_stack": -0.89}], "new_bonds_angstrom": {"Al255–O286": 1.9, "Al257–O286": 2.02}, "broken_bonds_angstrom": {"Al173–O263": 2.62}, "largest_move_of_a_host_atom_angstrom": {"within 5 Å": 0.29, "beyond": 0.25}, "hirshfeld_spins": {"O286": 0.69, "O191": 0.22}, "hyperfine_couplings_MHz": [{"atom": "O286", "isotope": "O-17", "isotropic": -52.5, "principal_values": [-291.5, 66.1, 68.0]}, {"atom": "O191", "isotope": "O-17", "isotropic": -75.8, "principal_values": [-155.9, -35.9, -35.5]}, {"atom": "O185", "isotope": "O-17", "isotropic": -12.6, "principal_values": [-20.2, -8.9, -8.8]}, {"atom": "Al255", "isotope": "Al-27", "isotropic": -16.2, "principal_values": [-17.3, -17.2, -14.3]}], "localised_orbitals": [{"eV": 2.42, "spin": "down", "filling": 0.0, "share_on_the_near_atoms": 0.95, "largest_shares": {"O286": 0.65, "O191": 0.21}}], "included_correction_for_periodic_images_eV": 0.11, "near_atoms_angstrom": {"O237": [0.46, -0.76, -0.92], "Al240": [1.02, 1.27, -0.79], "O266": [-0.56, 2.12, -0.54], "Al208": [0.41, -0.5, 2.22], "O269": [0.81, 1.24, 1.82], "O282": [2.37, 0.48, 0.17], "O187": [-1.2, -1.09, 1.83], "Al195": [2.04, -1.36, -0.12], "O184": [-2.73, 0.11, 0.04], "Al236": [-2.14, 1.71, -0.04], "O264": [1.56, -1.71, 1.63], "Al203": [-0.27, -2.59, -1.26], "Al262": [0.44, -0.38, -2.94], "O170": [1.57, 0.9, -2.47], "O185": [-1.18, 0.32, -2.87], "O216": [-1.99, 1.76, 1.73], "O286": [-2.4, -1.79, -2.08], "Al255": [-2.66, -0.76, -3.66], "Al257": [-3.21, -3.21, -0.88], "Al248": [3.32, 3.44, -0.74], "O263": [3.21, 4.76, -1.88], "O172": [4.44, -4.35, -0.54], "O265": [-4.27, -4.62, -0.25], "O221": [5.22, 4.09, -0.32], "Al252": [2.4, 5.42, -3.31], "Al173": [5.75, -5.61, -0.79], "O201": [-5.44, -5.65, -2.55]}}, "change of HSE06's formation energy in a cell of twice the area, eV": -0.03, "higher_forms_without_the_electronic_search": {"r²SCAN": [{"eV_higher": 0.29, "net_spin_moment_mu_B": 1, "new_bonds_angstrom": {"Al178–O217": 2.22, "Al203–O286": 1.86, "Al209–O260": 1.98, "Al211–O246": 2.17, "Al255–O286": 1.88, "Al257–O286": 2.03}, "broken_bonds_angstrom": {"Al173–O263": 2.69, "Al203–O260": 2.7}}, {"eV_higher": 0.61, "net_spin_moment_mu_B": 1, "new_bonds_angstrom": {"Al208–O286": 1.92, "Al236–O286": 2.0, "Al240–O286": 1.85, "Al247–O266": 2.26}, "broken_bonds_angstrom": {"Al220–O282": 2.45, "O237–Al240": 2.56}}, {"eV_higher": 0.69, "net_spin_moment_mu_B": 1, "new_bonds_angstrom": {"Al203–O286": 1.84, "Al211–O246": 2.23, "O235–Al280": 2.04, "O250–Al255": 1.91, "Al251–O286": 1.86, "Al257–O268": 2.0, "Al257–O286": 1.8}, "broken_bonds_angstrom": {"Al173–O263": 2.65, "O235–Al257": 3.19, "O250–Al251": 4.08, "O250–Al257": 2.74}}]}}, {"charge": "−2", "formation_energy_eV": {"HSE06": 3.03, "HISS": 3.64, "r²SCAN": 1.55}, "in_HSE06": {"net_spin_moment_mu_B": 0, "atoms": [{"atom": "O286", "bonds_angstrom": {"Al203": 1.828, "Al255": 1.884, "Al257": 2.016, "Al241": 2.161}, "bond_angles_degrees": [87.4, 90.1, 91.2, 123.3, 130.7, 134.2], "iao_charge": -0.88}, {"atom": "Al173", "bonds_angstrom": {"O201": 1.781, "O265": 1.824, "O221": 1.829, "O172": 1.83}, "bond_angles_degrees": [98.6, 102.6, 102.7, 104.2, 120.2, 125.6], "iao_charge": 1.32, "iao_charge_in_the_clean_stack": 1.32}, {"atom": "O263", "bonds_angstrom": {"Al248": 1.758, "Al252": 1.79}, "bond_angles_degrees": [143.9], "iao_charge": -0.92, "iao_charge_in_the_clean_stack": -0.89}, {"atom": "Al203", "bonds_angstrom": {"O250": 1.821, "O286": 1.828, "O233": 1.928, "O237": 1.948, "O268": 2.084}, "iao_charge": 1.32, "iao_charge_in_the_clean_stack": 1.33}, {"atom": "O260", "bonds_angstrom": {"Al195": 1.749, "Al192": 1.84, "Al209": 1.918}, "bond_angles_degrees": [100.3, 113.2, 138.3], "iao_charge": -0.91, "iao_charge_in_the_clean_stack": -0.88}, {"atom": "O237", "bonds_angstrom": {"Al195": 1.894, "Al203": 1.948, "Al240": 2.063}, "bond_angles_degrees": [92.7, 114.1, 146.8], "iao_charge": -0.87, "iao_charge_in_the_clean_stack": -0.88}, {"atom": "Al262", "bonds_angstrom": {"O185": 1.726, "O170": 1.737, "O233": 1.766, "O267": 1.785}, "bond_angles_degrees": [93.5, 102.5, 106.7, 108.7, 117.7, 125.3], "iao_charge": 1.32, "iao_charge_in_the_clean_stack": 1.3}], "new_bonds_angstrom": {"Al178–O217": 2.21, "Al203–O286": 1.83, "Al209–O260": 1.92, "Al211–O246": 2.28, "Al241–O286": 2.16, "Al255–O286": 1.88, "Al257–O286": 2.02}, "broken_bonds_angstrom": {"Al173–O263": 2.66, "Al203–O260": 2.88, "O237–Al262": 2.6}, "largest_move_of_a_host_atom_angstrom": {"within 5 Å": 0.81, "beyond": 0.29}, "included_correction_for_periodic_images_eV": 0.44, "near_atoms_angstrom": {"O237": [0.39, -0.72, -0.6], "Al240": [0.97, 1.26, -0.69], "Al208": [0.42, -0.53, 2.1], "O269": [0.81, 1.24, 1.77], "O266": [-0.59, 2.2, -0.52], "O187": [-1.22, -1.11, 1.85], "Al195": [2.13, -1.3, -0.1], "O282": [2.43, 0.51, 0.19], "Al203": [-0.73, -2.12, -1.34], "O184": [-2.71, 0.2, 0.09], "Al236": [-2.16, 1.81, 0.01], "O264": [1.59, -1.79, 1.59], "O170": [1.54, 0.91, -2.38], "O185": [-1.14, 0.42, -2.9], "Al262": [0.45, -0.2, -3.14], "O216": [-1.99, 1.81, 1.78], "O250": [-1.7, -2.94, -0.03], "O286": [-2.38, -1.61, -1.95], "O233": [0.42, -1.95, -2.87], "O260": [2.01, -2.85, -0.88], "Al241": [-3.9, -0.39, -1.02], "Al209": [2.02, -2.74, -2.8], "Al255": [-2.64, -0.75, -3.61], "Al257": [-3.22, -3.19, -1.03], "O268": [-0.82, -4.02, -2.2], "Al248": [3.31, 3.44, -0.75], "O267": [0.54, -0.37, -4.92], "Al192": [2.67, -4.56, -0.66], "O263": [3.14, 4.83, -1.81], "O265": [-4.23, -4.63, -0.27], "O172": [4.51, -4.35, -0.53], "O221": [5.23, 4.09, -0.33], "Al252": [2.34, 5.42, -3.31], "Al173": [5.8, -5.61, -0.79], "O201": [5.99, -5.68, -2.56]}}, "change of HSE06's formation energy in a cell of twice the area, eV": 0.02, "higher_forms_without_the_electronic_search": {"r²SCAN": [{"eV_higher": 0.05, "net_spin_moment_mu_B": 0, "new_bonds_angstrom": {"Al203–O286": 1.82, "Al211–O246": 2.26, "Al226–O260": 2.0, "Al255–O286": 1.85, "Al257–O286": 1.98}, "broken_bonds_angstrom": {"Al173–O263": 2.66, "Al203–O260": 2.84}}]}}], "to_add_to_HSE06's_formation_energies_eV": {"with O from amorphous Al₂O₃ that is in equilibrium with the element Al": 5.0}, "agreement_of_the_functionals": {"formation_energies_of_one_sign": "3 of 3"}, "levels_in_a_second_code_eV": {"about": "Single points in VASP 6.6.1, at 600 eV in r²SCAN and 450 eV in HSE06, on the same structures, in the lowest of the spins tried and with no test of where the charge lies, with the same correction, and lined up with our DFT code's band edges by the middle of the clean cell's gap.", "r²SCAN": {"0/−1": 0.38, "0/−2": 0.32, "−1/−2": 0.27}}, "run_times": ["r²SCAN relaxation in our DFT code, 21 runs (285 to 286 atoms): 92 to 847 s each on 16 vCPUs (AMD EPYC, Intel Xeon, Intel Xeon 6975P-C).", "search of the defect's forms with the learned potential PET-MAD, 2 runs (286 atoms): 409 to 666 s each on 16 vCPUs (AMD EPYC, Intel Xeon).", "r²SCAN single point with a search for lower states in our DFT code, 5 runs (285 to 286 atoms): 141 to 516 s each on 16 vCPUs (AMD EPYC, Intel Xeon, Intel Xeon 6975P-C).", "r²SCAN rough single points on the proposed forms in our DFT code, 6 runs (286 atoms): 91 to 230 s each on 16 vCPUs (AMD EPYC, Intel Xeon).", "relaxations with a learned potential, and not DFT, 6 runs (286 atoms): 10 to 27 s each on one shared H100.", "HSE06 relaxation in our DFT code, 4 runs (285 to 286 atoms): 342 to 741 s each on 16 vCPUs (AMD EPYC, Intel Xeon).", "HSE06 single point with a search for lower states in our DFT code, 5 runs (285 to 286 atoms): 611 to 1,743 s each on 32 vCPUs (AMD EPYC, Intel Xeon).", "HSE06 relaxation in our DFT code (286 atoms): 674 s on 32 vCPUs (Intel Xeon).", "HISS single point with a search for lower states in our DFT code, 4 runs (285 to 286 atoms): 607 to 3,027 s each on 32 vCPUs (AMD EPYC, Intel Xeon).", "TASK single point with a search for lower states in our DFT code, 4 runs (285 to 286 atoms): 132 to 452 s each on 16 vCPUs (AMD EPYC, Intel Xeon, Intel Xeon 6975P-C).", "HSE06 relaxation in our DFT code (570 atoms): 684 s on 60 vCPUs (Intel Xeon).", "HSE06 relaxation in our DFT code, 3 runs (571 atoms): 47 to 104 s each on one H100."]}